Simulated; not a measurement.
{"material": "amorphous As₄₇Ge₁₃Se₄₀", "family": "selector and phase-change alloys", "design": {"base": "As", "second": "Ge", "second_percent": 13, "third": "Se", "third_percent": 40, "fourth": null, "fourth_percent": 0}, "nominal_atomic_percent": {"As": 47.0, "Ge": 13.0, "Se": 40.0}, "method": "One cell of this glass, which learned potentials quenched from the melt and DFT then relaxed. One cell's values scatter about the glass's. The melts were cooled under a load, which was chosen to bring six trial glasses near their measured densities. So fast a quench leaves more disorder than a real glass has, and the composition may really crystallise or unmix. VASP then calculated the cells in r²SCAN+rVV10 at one k-point, without spin. A learned potential proposes how the ions follow a strain or a field, and directions in which it slides are pinned. That can leave one cell's modulus a fifth too high. The moduli are Voigt's averages, an upper bound. Neighbours are counted within 0.4 Å of the sum of their covalent radii but not across four-membered rings, and their means are over the atoms. The mean bond length averages each kind of bond's median. The formation energy is from the elements' crystals and molecules, with no correction. The electrons' responses are plain r²SCAN's. The spectrum is of independent electrons on a finer mesh, with the empty bands raised by HSE06's shift. Tauc's line is fitted where α is 100,000 to 400,000 per cm. The index is at 1550 nm, from that spectrum alone. The index leaves out the defects' absorption, below the Tauc gap or under 0.25 eV in r²SCAN. A nearly gapless cell's index can be a fifth from the others'.", "check_against_measurements": {"summary": "Against measurements on chalcogenide films and glasses, this method's mean error, and its root-mean-square error in a change, were: density 3% low and 4% (32 cases, and 1 with no value); Young's modulus 14% low and 20% (32 cases); index 7% high and 11% (18 cases); dielectric constant κ 4% high and 24% (8 cases, and 2 with no value); Tauc gap 22% low and 29% (27 cases). Over amorphous materials of all sorts, they were 1% high and 2% for 50 bond lengths, and 1% high and 13% for 53 coordination numbers. Between like materials the Tauc gap did no better than predicting no change. There were too few cases to judge dielectric constant κ. No formation energy or thermal conductivity was compared.", "properties": {"density": {"bar": "met", "least_change_taken_as_resolved": "10%"}, "Young's modulus": {"bar": "missed, with an error in a change of 20%, against a bar of 13% and 44% for predicting no change", "least_change_taken_as_resolved": "22%"}, "refractive index": {"bar": "missed, with an error in a change of 11%, against a bar of 3.5% and 22% for predicting no change", "least_change_taken_as_resolved": "13%"}, "mean bond length": {"bar": "missed, with an error in a change of 2.7% among films, against a bar of 2% and 22% for predicting no change", "least_change_taken_as_resolved": "4%"}, "mean coordination number": {"bar": "missed, with an error in a change of 13% (15% among films), against a bar of 10% and 69% for predicting no change", "least_change_taken_as_resolved": "17%"}}, "failed": {"Tauc gap, between like materials": "an error in a change of 29%, against a bar of 9% and 24% for predicting no change"}}, "atoms_in_the_cell": {"As": 46, "Ge": 13, "Se": 39}, "density_g_per_cm3": 4.524, "youngs_modulus_gpa": 21.671, "mean_coordination": 2.735, "mean_bond_length_angstrom": 2.442, "formation_energy_ev_per_atom": -0.024, "bulk_modulus_gpa": 16.431, "shear_modulus_gpa": 8.464, "failures": [], "structure_from_the_learned_potential": {"cubic_cell_side_angstrom": 13.981, "positions_angstrom": {"As": [[4.094, 7.969, 0.454], [4.59, 0.769, 5.349], [4.402, 5.423, 2.876], [10.547, 1.593, 12.095], [5.114, 13.426, 11.022], [11.538, 3.642, 1.448], [9.073, 11.005, 6.595], [3.163, 3.118, 5.154], [5.894, 6.4, 1.144], [2.385, 13.558, 5.509], [13.175, 12.704, 11.002], [0.066, 5.183, 7.1], [13.42, 4.981, 0.526], [0.786, 9.717, 1.86], [4.928, 2.153, 7.922], [10.022, 10.788, 4.328], [4.616, 7.692, 11.982], [12.683, 2.947, 3.559], [13.441, 11.292, 0.403], [5.358, 4.727, 13.337], [13.365, 7.266, 8.198], [13.433, 11.579, 7.566], [11.426, 13.324, 12.652], [8.029, 13.849, 4.49], [8.388, 2.082, 1.429], [7.322, 2.297, 7.186], [4.325, 7.427, 4.439], [9.609, 8.377, 4.007], [1.108, 6.13, 10.446], [9.43, 12.365, 11.54], [8.267, 0.548, 12.063], [1.195, 7.916, 12.27], [7.663, 3.215, 9.491], [8.07, 11.73, 3.17], [7.519, 0.031, 0.373], [9.907, 6.804, 0.486], [5.601, 9.483, 3.645], [11.387, 4.526, 4.996], [9.334, 12.559, 1.143], [7.036, 8.239, 12.024], [7.265, 7.617, 3.805], [9.423, 13.458, 6.491], [13.415, 6.042, 4.864], [11.81, 8.158, 6.494], [7.512, 13.924, 7.987], [5.767, 12.815, 6.662]], "Ge": [[1.66, 8.525, 7.778], [0.375, 3.225, 11.916], [3.818, 9.787, 10.949], [2.393, 1.448, 8.895], [12.629, 0.496, 9.413], [11.305, 10.376, 7.477], [12.357, 7.224, 0.604], [9.63, 8.143, 9.468], [0.358, 11.646, 3.374], [4.402, 12.545, 8.725], [6.141, 2.422, 2.369], [1.048, 13.768, 12.297], [7.786, 6.034, 11.22]], "Se": [[5.432, 2.656, 10.221], [10.114, 6.414, 10.991], [3.987, 4.196, 7.093], [1.418, 1.765, 6.153], [4.631, 2.795, 0.571], [12.842, 8.404, 12.574], [3.132, 0.816, 11.551], [6.131, 7.26, 5.981], [12.502, 12.611, 2.24], [2.148, 7.425, 5.247], [2.066, 12.996, 8.682], [12.58, 4.723, 12.221], [9.942, 5.268, 2.316], [1.434, 9.788, 10.786], [7.453, 9.086, 9.808], [2.376, 4.453, 11.737], [1.66, 12.17, 13.901], [9.157, 8.756, 1.671], [9.694, 7.271, 7.237], [7.676, 4.226, 12.776], [4.541, 10.171, 8.723], [12.055, 3.788, 7.188], [5.039, 0.378, 3.008], [8.801, 10.96, 13.373], [10.47, 1.392, 9.679], [11.223, 9.843, 9.801], [5.151, 9.965, 1.349], [0.325, 10.612, 5.537], [0.295, 1.622, 13.64], [6.12, 4.162, 4.002], [12.851, 8.473, 2.581], [2.036, 13.331, 3.157], [7.058, 5.496, 9.004], [2.919, 6.811, 9.078], [0.626, 4.425, 3.492], [12.825, 13.873, 7.114], [9.632, 1.255, 3.306], [4.818, 11.472, 12.305], [0.092, 2.435, 9.604]]}}, "structure_relaxed_by_dft": {"cubic_cell_side_angstrom": 13.997, "positions_angstrom": {"As": [[4.091, 8.019, 0.418], [4.625, 1.103, 5.163], [4.356, 5.451, 2.746], [10.572, 1.65, 12.088], [5.171, 13.43, 11.051], [11.473, 3.619, 1.4], [9.079, 10.98, 6.559], [3.098, 3.266, 5.2], [5.905, 6.435, 1.059], [2.609, 13.676, 5.57], [13.263, 12.721, 11.147], [0.009, 5.039, 7.164], [13.44, 4.933, 0.603], [0.807, 9.713, 1.975], [5.057, 2.176, 7.813], [10.0, 10.713, 4.28], [4.611, 7.718, 11.957], [12.607, 2.833, 3.537], [13.548, 11.27, 0.463], [5.406, 4.806, 13.194], [13.313, 7.175, 8.199], [13.521, 11.533, 7.659], [11.506, 13.429, 12.756], [7.847, 13.759, 4.402], [8.369, 2.137, 1.389], [7.469, 2.371, 7.134], [4.199, 7.498, 4.349], [9.541, 8.304, 4.002], [1.084, 6.141, 10.449], [9.544, 12.42, 11.569], [8.31, 0.556, 12.081], [1.172, 7.884, 12.331], [7.773, 3.239, 9.455], [8.016, 11.614, 3.117], [7.483, 0.072, 0.346], [9.959, 6.735, 0.534], [5.577, 9.622, 3.621], [11.319, 4.365, 5.059], [9.28, 12.574, 1.155], [7.052, 8.274, 12.019], [7.155, 7.683, 3.788], [9.387, 13.437, 6.335], [13.344, 5.896, 4.925], [11.848, 8.163, 6.444], [7.587, 13.996, 7.948], [5.731, 12.902, 6.764]], "Ge": [[1.553, 8.399, 7.637], [0.409, 3.192, 11.954], [3.791, 9.825, 10.984], [2.482, 1.544, 8.776], [12.736, 0.451, 9.5], [11.361, 10.376, 7.434], [12.396, 7.186, 0.704], [9.636, 8.198, 9.454], [0.34, 11.669, 3.504], [4.435, 12.531, 8.787], [6.102, 2.516, 2.25], [1.197, 13.739, 12.411], [7.848, 6.071, 11.217]], "Se": [[5.558, 2.545, 10.157], [10.172, 6.505, 11.012], [4.052, 4.256, 7.14], [1.43, 1.798, 6.265], [4.645, 2.903, 0.405], [12.853, 8.4, 12.693], [3.233, 0.807, 11.704], [5.998, 7.306, 5.929], [12.491, 12.541, 2.286], [1.987, 7.315, 5.139], [2.105, 13.092, 8.772], [12.612, 4.682, 12.253], [10.018, 5.277, 2.444], [1.402, 9.841, 10.979], [7.41, 9.053, 9.748], [2.373, 4.489, 11.747], [1.774, 12.187, 0.095], [9.179, 8.728, 1.648], [9.732, 7.307, 7.228], [7.743, 4.258, 12.769], [4.401, 10.149, 8.732], [12.001, 3.615, 7.249], [4.891, 0.534, 2.799], [8.855, 10.997, 13.362], [10.509, 1.196, 9.697], [11.228, 9.906, 9.784], [5.122, 10.044, 1.306], [0.52, 10.631, 5.659], [0.385, 1.613, 13.707], [6.049, 4.205, 3.942], [12.891, 8.442, 2.695], [1.926, 13.453, 3.281], [7.075, 5.514, 9.022], [2.9, 6.9, 9.127], [0.496, 4.368, 3.421], [12.862, 13.804, 7.203], [9.46, 1.265, 3.359], [4.938, 11.442, 12.307], [0.138, 2.432, 9.631]]}}, "run_times": ["melt and quench on a learned NEP in LAMMPS, and an anneal on PET-MAD-S 1.6, 6 runs (98 to 102 atoms): 1,071 to 1,461 s each on 4 vCPUs (AMD EPYC).", "r²SCAN+rVV10 relaxation in VASP, 6 runs (98 to 102 atoms): 463 to 906 s each on 16 vCPUs (AMD EPYC, Intel Xeon).", "r²SCAN response to a field in VASP, 3 runs (98 to 102 atoms): 1,564 to 6,024 s each on 16 vCPUs (AMD EPYC, Intel Xeon).", "r²SCAN+rVV10 force constants in VASP, 3 runs (98 to 102 atoms): 571 to 802 s each on 16 vCPUs (AMD EPYC).", "r²SCAN+rVV10 elastic constants in VASP, 6 runs (98 to 102 atoms): 562 to 952 s each on 16 vCPUs (AMD EPYC, Intel Xeon).", "HSE06 levels in VASP, 4 runs (98 to 102 atoms): 126 to 1,479 s each on 16 vCPUs (AMD EPYC, Intel Xeon).", "r²SCAN optical spectrum in VASP, 4 runs (98 to 102 atoms): 394 to 680 s each on 16 vCPUs (AMD EPYC, Intel Xeon).", "r²SCAN response to a field in VASP, with no result: 67 s on 16 vCPUs (Intel Xeon)."]}